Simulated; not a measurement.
{"formula": "GeH2At2", "space_group": "C2/m", "property": "effective masses", "method": {"name": "r²SCAN+rVV10 without spin–orbit coupling or phonons, as the bare bands' conductivity masses, averaged over each edge's carriers at 300 K", "program": "The DFT code and BoltzTraP2 26.3.1", "known_error": "Without spin–orbit coupling, masses in compounds of Tl, Pb, Bi, Po or At can be far off, and in our tests on two lead chalcogenides were about four times the measured ones or more."}, "notes": ["A carrier's mass is the harmonic mean over directions.", "The distance to the next band is the least at one k-point, among the states within 0.1 eV of the edge.", "Spin–orbit coupling on its heavy atoms can change the masses markedly.", "Values are capped at 50 mₑ. A heavier mass is only rough, and the interpolation's noise can make it far too light.", "Coordinates of k are in the reciprocal axes of the conventional cell.", "The remaining notes are on the crystal's structure and ground state.", "Nearly all the compounds of At from which the hull is built are copies of like elements' compounds, so a missing competing phase is likelier than usual.", "Spin–orbit coupling, left out unless a result names it, is strong in At. In our r²SCAN tests it raised four astatides' formation energies by 0.2 eV per At atom, lowered KAtF₄'s by as much, and narrowed the astatides' gaps by up to 0.9 eV.", "The gap in r²SCAN+rVV10 is typically 20 to 30% too narrow, by our tests.", "With spin–orbit coupling a gap in r²SCAN+rVV10 is usually too narrow, so it needn't be nearer the real one than the gap without."], "structure": {"cell": {"a": 7.463, "b": 4.308, "c": 9.141, "beta": 89.99}, "sites": [["Ge", "2a", 0, 0, 0], ["H", "4i", 0.0032, 0, 0.4593], ["At", "4i", 0.3334, 0, 0.8012]], "relaxed_in": "r²SCAN+rVV10", "starting_structure": "a guess, made by putting other elements into another crystal's structure, with its cell estimated from like compounds, by learned potentials and a fit to DFT's volumes"}, "values": {"electron_mass_mₑ": 0.25, "electron_masses_by_direction_mₑ": {"along a": 0.17, "along b": 0.18, "along c": 1.7}, "electron_mass_within_layers_mₑ": 0.17, "electron_density_of_states_mass_mₑ": 0.34, "effective_density_of_conduction_states_at_300_K_per_cm3": 5.1e+18, "conduction_bottom_at": "Γ", "distance_to_the_next_conduction_band_eV": 0.77, "hole_mass_mₑ": 1.1, "hole_masses_by_direction_mₑ": {"along a": 0.73, "along b": 0.73, "along c": "over 50"}, "hole_mass_within_layers_mₑ": 0.73, "hole_density_of_states_mass_mₑ": 7.6, "effective_density_of_valence_states_at_300_K_per_cm3": 5.3e+20, "valence_top_at": "near k = (0.29, 0.1, −0.47)", "distance_to_the_next_valence_band_eV": 0.62}, "ground_state": {"method": "r²SCAN+rVV10", "program": "dft", "energy_above_hull_meV_per_atom": 25, "magnetic_order": "none"}, "notes_on_the_results": {"notes": ["Holes, whose edge lies at a point near k = (0.29, 0.1, −0.47): 0.73 mₑ along a, 0.73 along b and 53 along c, with a harmonic mean of 1.09. Within the layers the harmonic mean is 0.73. Their density-of-states mass, with all bands and valleys, is 7.64 mₑ. At the edge's own wavevector, the next band lies 0.96 eV lower. Among the states within 0.1 eV of the edge, that vertical distance falls to about 0.62 eV.", "The remaining notes are on the crystal's structure and ground state.", "The crystal's structure is within 0.1 Å of space group P-3m1."]}, "run_times": {"this_property": ["r²SCAN+rVV10 single point with band energies, 2 runs (5 atoms, 81 k-points): 13 s (bands at 1 k-point) and 19 s (bands at 105 k-points) on 4 vCPUs (Intel Xeon).", "r²SCAN+rVV10 single point with band energies, 4 runs (5 atoms, 81 k-points): from 5 s (bands at 254 k-points) to 18 s (bands at 320 k-points) on 16 vCPUs, summing to 41 s.", "BoltzTraP2, band interpolation and Boltzmann transport (5 atoms, 2 bands, 608 irreducible k-points): 6 s on 4 vCPUs (Intel Xeon).", "Together these used 13 vCPU-minutes."]}}